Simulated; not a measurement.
{"material": "amorphous SiO₂/largely crystalline HfO₂ with an oxide layer of 50% Ba and 50% V", "family": "dipole layers between amorphous silica and largely crystalline hafnia", "design": {"dopant": "Ba", "codopant": "V", "share": 50}, "added_cations_1e14_per_cm2": {"Ba": 3.63, "V": 3.63}, "method": "Learned potentials made this structure. NEP89 quenched the two films, and PET-MAD relaxed them, and then, with every mass set to 25 u, melted the middle of the stack at 5000 K, held it at 3200 K for 4.5 ps, cooled it to 1400 K in 9 ps and then to 100 K, and relaxed it. r²SCAN at 500 eV (PAW, Γ point, dipole correction) then relaxed it for up to 12 steps, towards 0.12 eV/Å. Atoms tagged 0 stayed where the potentials put them, and those tagged 2 moved as one body. The undoped stacks' and crystalline oxides' values were calculated beforehand in the DFT code, with the same PAW files. A threshold shift is the vacuum step of a blank, which is the same stack with a layer of HfO₂, less this stack's.", "check_against_measurements": "This method missed its check: for six elements, differences between mean shifts were 0.32 V off, where 0.25 was allowed and predicting no change gives 0.44. That supports a large change's direction, and not its size. The other quantities are unchecked. No measured shift was compared for Ba. No measured shift was compared for V.", "limits": "There is no silicon channel, gate metal or fixed charge, and the layer was put at the interface by hand. The potentials have no explicit long-range electrostatics. PET-MAD's energies favour large dipoles more than r²SCAN's do, so it probably exaggerates differences between layers. The slab's free faces can set its gap. The melt's height is fixed by an assumed volume for each oxide, which the added thickness mostly repeats.", "note": "This is one small glass. Its step scatters from glass to glass by 0.6 to 1.2 V, depending on the layer, so only the mean of many is a prediction. A state's shares are as the DFT code divides it among the atoms, and another division would give other shares.", "zero_of_the_shifts": "The blank only adds HfO₂ to HfO₂, which should shift nothing, yet its vacuum step lies 0.26 ± 0.05 V from that of the stack with no layer, for an unknown cause. So the zero of these shifts is unsure by about that much, and those from the blank were mostly more negative than the measured ones.", "threshold_shift_of_all_cells_V": {"mean": -0.621, "standard_error": 0.083, "cells": 127, "mean_from_the_stack_with_no_layer": -0.362}, "r2SCAN": {"vacuum_step_hafnia_less_silica_eV": -0.858, "slab_gap_eV": 2.908, "highest_filled_state_shares": {"Si": 0.0, "O": 0.94, "Hf": 0.05, "Ba": 0.0, "V": 0.01}, "lowest_empty_state_shares": {"Si": 0.0, "O": 0.29, "Hf": 0.04, "Ba": 0.01, "V": 0.67}, "threshold_shift_V": 0.007, "largest_force_left_eV_per_angstrom": 0.111, "dopants": {"Ba": {"effective_coordination_number": 6.21, "oxygen_bond_angstrom": 2.745, "share_of_its_oxygens_on_Si": 0.18, "share_of_its_oxygens_on_Hf": 0.59}, "V": {"effective_coordination_number": 3.85, "oxygen_bond_angstrom": 1.707, "share_of_its_oxygens_on_Si": 0.19, "share_of_its_oxygens_on_Hf": 0.56}}, "Si_O_Si_bridges": 45, "oxygens_on_one_Si": 6, "O_O_bonds": 0}, "structure_from_the_learned_potentials": {"cell_angstrom": [10.5, 10.5, 30.0], "elements": "Si O Si O O O O O O Si O O O O Si Si O Si O Si O O O O Si O Si Si O O Si O O Si Si Si O O O Si O Si O O O Si Si Si Si O O O O O O O O O O O Si Si O O Si O O Si O O O O O O O Hf Hf O O Hf O O O Hf O O Hf O Hf O O Hf O Hf O O Hf Hf O O Hf O O Hf O O O O Hf Hf Hf O O O O O Hf O Hf O O O O O O O O Hf Hf O O O Hf Hf Hf O O O O O O Hf Hf O O O Ba O V V O O Ba O O O V O O Ba O O O Ba O V", "tags": "0001010000110101000111100111100111110110010100100001100100011101111000111121211111212121212121111122121121212222111221222221121112212212122212221111111111111111111111", "positions_angstrom": [[9.522, 5.212, 6.52], [1.116, 10.161, 7.731], [8.882, 2.516, 6.514], [2.12, 9.587, 11.823], [2.77, 6.05, 5.688], [8.209, 3.221, 12.425], [8.828, 3.955, 5.737], [6.67, 3.954, 9.086], [2.35, 8.626, 5.806], [1.227, 9.735, 6.141], [0.133, 7.884, 12.527], [9.669, 5.38, 12.494], [7.623, 1.512, 6.246], [4.543, 8.213, 10.238], [9.323, 7.994, 6.46], [3.37, 4.415, 9.258], [2.025, 3.406, 5.426], [4.542, 7.228, 8.971], [2.175, 1.933, 7.476], [3.019, 0.252, 11.13], [8.237, 0.992, 10.988], [0.776, 1.782, 9.659], [2.536, 1.736, 11.613], [5.944, 7.46, 8.152], [6.15, 8.318, 6.772], [4.586, 10.5, 11.444], [9.334, 6.96, 12.151], [10.087, 8.006, 9.572], [2.851, 0.246, 9.514], [8.635, 5.38, 7.888], [1.447, 2.0, 6.019], [6.851, 9.436, 10.406], [6.101, 2.387, 11.062], [5.46, 9.148, 11.196], [9.475, 3.98, 11.745], [1.471, 2.697, 10.835], [1.71, 0.561, 5.298], [4.241, 3.083, 9.471], [1.417, 5.488, 14.2], [3.375, 7.465, 6.256], [9.518, 6.581, 5.678], [7.325, 1.895, 12.016], [7.717, 8.217, 6.352], [4.245, 5.744, 9.615], [3.365, 7.484, 7.882], [2.111, 4.739, 6.402], [1.532, 8.076, 11.705], [8.258, 4.146, 8.863], [6.875, 0.624, 7.413], [3.033, 4.495, 7.697], [9.944, 7.774, 7.966], [4.073, 5.494, 14.116], [0.303, 3.104, 11.844], [5.924, 9.937, 6.865], [8.842, 2.826, 8.111], [9.589, 9.493, 10.019], [4.935, 7.755, 5.801], [0.576, 4.932, 6.9], [10.242, 9.147, 5.772], [1.122, 7.812, 10.127], [8.172, 10.251, 9.915], [5.773, 2.683, 9.507], [5.98, 1.523, 8.405], [9.147, 7.044, 10.514], [2.775, 6.358, 13.865], [9.061, 4.27, 10.227], [8.116, 7.275, 13.108], [1.67, 0.915, 8.628], [10.326, 1.927, 6.142], [8.086, 10.448, 8.258], [2.096, 4.085, 10.223], [2.58, 7.021, 12.365], [4.95, 3.412, 20.435], [4.989, 2.013, 16.152], [1.414, 4.701, 24.697], [6.496, 1.011, 15.402], [8.42, 6.146, 23.167], [7.324, 4.868, 15.902], [8.872, 3.619, 20.623], [10.212, 1.99, 20.269], [6.048, 0.003, 17.541], [1.548, 0.961, 21.056], [6.662, 2.31, 22.691], [9.921, 5.371, 20.553], [1.408, 2.258, 24.634], [3.007, 2.255, 18.502], [3.163, 3.554, 24.274], [1.51, 8.764, 20.441], [6.664, 3.56, 24.278], [1.258, 6.063, 21.058], [4.917, 9.952, 24.694], [3.926, 0.793, 17.399], [10.161, 7.553, 22.676], [1.4, 7.071, 19.254], [6.324, 7.707, 18.407], [8.849, 0.738, 21.099], [1.47, 3.954, 18.285], [8.343, 3.784, 17.143], [6.667, 10.28, 22.881], [8.42, 9.958, 24.692], [6.704, 4.236, 20.623], [3.167, 5.024, 22.882], [0.476, 8.953, 15.254], [6.472, 7.597, 20.56], [10.164, 10.28, 22.87], [4.889, 8.604, 20.865], [3.162, 2.303, 22.686], [7.751, 9.214, 19.896], [4.918, 0.895, 23.172], [10.167, 8.807, 24.26], [1.415, 0.892, 23.159], [10.156, 2.307, 22.68], [5.056, 9.942, 14.986], [10.035, 4.684, 16.197], [8.11, 6.109, 21.045], [8.416, 2.265, 24.643], [4.918, 6.143, 23.17], [6.126, 7.401, 15.238], [3.169, 8.806, 24.264], [6.678, 7.558, 22.685], [3.171, 7.552, 22.681], [3.169, 10.276, 22.873], [4.911, 4.704, 24.702], [0.068, 5.412, 18.678], [3.563, 9.942, 18.772], [1.417, 7.51, 24.629], [4.418, 0.882, 21.017], [3.304, 9.704, 20.672], [9.952, 9.42, 20.5], [8.427, 7.514, 24.642], [6.666, 5.031, 22.888], [6.741, 1.43, 13.427], [8.415, 0.899, 23.165], [1.416, 6.138, 23.163], [3.25, 2.468, 20.585], [4.91, 2.261, 24.647], [7.556, 9.677, 14.774], [4.922, 7.511, 24.64], [8.416, 4.709, 24.698], [10.166, 5.025, 22.878], [7.985, 2.01, 16.34], [6.672, 8.808, 24.27], [10.163, 3.554, 24.27], [1.418, 9.952, 24.684], [10.336, 0.193, 19.12], [9.927, 7.55, 19.692], [4.911, 5.356, 16.958], [5.693, 8.435, 12.623], [0.854, 4.126, 15.217], [6.14, 8.811, 14.353], [2.101, 3.738, 16.338], [5.5, 5.897, 20.838], [8.932, 7.178, 15.626], [2.656, 5.565, 18.548], [8.426, 9.153, 17.283], [0.374, 2.72, 14.575], [7.098, 9.241, 18.234], [1.602, 8.009, 17.422], [1.332, 3.439, 20.279], [10.252, 0.692, 16.562], [7.097, 4.293, 18.661], [2.506, 10.407, 16.258], [2.86, 7.64, 14.936], [6.398, 5.311, 13.354], [10.153, 2.781, 18.26], [1.948, 8.758, 15.941]]}, "structure_after_r2SCAN": {"cell_angstrom": [10.5, 10.5, 30.0], "elements": "Si O Si O O O O O O Si O O O O Si Si O Si O Si O O O O Si O Si Si O O Si O O Si Si Si O O O Si O Si O O O Si Si Si Si O O O O O O O O O O O Si Si O O Si O O Si O O O O O O O Hf Hf O O Hf O O O Hf O O Hf O Hf O O Hf O Hf O O Hf Hf O O Hf O O Hf O O O O Hf Hf Hf O O O O O Hf O Hf O O O O O O O O Hf Hf O O O Hf Hf Hf O O O O O O Hf Hf O O O Ba O V V O O Ba O O O V O O Ba O O O Ba O V", "tags": "0001010000110101000111100111100111110110010100100001100100011101111000111121211111212121212121111122121121212222111221222221121112212212122212221111111111111111111111", "positions_angstrom": [[9.522, 5.212, 6.52], [1.116, 10.161, 7.731], [8.882, 2.516, 6.514], [2.152, 9.597, 11.802], [2.77, 6.05, 5.688], [8.22, 3.211, 12.404], [8.828, 3.955, 5.737], [6.67, 3.954, 9.086], [2.35, 8.626, 5.806], [1.227, 9.735, 6.141], [0.241, 7.834, 12.479], [9.624, 5.385, 12.502], [7.623, 1.512, 6.246], [4.55, 8.233, 10.218], [9.323, 7.994, 6.46], [3.377, 4.419, 9.254], [2.025, 3.406, 5.426], [4.542, 7.228, 8.971], [2.175, 1.933, 7.476], [3.04, 0.273, 11.118], [8.271, 1.016, 10.933], [0.777, 1.787, 9.652], [2.544, 1.753, 11.6], [5.944, 7.46, 8.152], [6.15, 8.318, 6.772], [4.609, 10.521, 11.416], [9.394, 6.982, 12.132], [10.121, 8.018, 9.56], [2.863, 0.262, 9.503], [8.635, 5.38, 7.888], [1.447, 2.0, 6.019], [6.868, 9.445, 10.392], [6.113, 2.376, 11.041], [5.473, 9.164, 11.173], [9.472, 3.99, 11.735], [1.479, 2.708, 10.818], [1.71, 0.561, 5.298], [4.242, 3.087, 9.466], [1.53, 5.471, 13.982], [3.375, 7.465, 6.256], [9.518, 6.581, 5.678], [7.349, 1.888, 11.972], [7.717, 8.217, 6.352], [4.259, 5.744, 9.606], [3.365, 7.484, 7.882], [2.111, 4.739, 6.402], [1.611, 8.074, 11.631], [8.258, 4.146, 8.863], [6.875, 0.624, 7.413], [3.033, 4.495, 7.697], [9.944, 7.774, 7.966], [4.181, 5.544, 14.024], [0.311, 3.137, 11.81], [5.924, 9.937, 6.865], [8.842, 2.826, 8.111], [9.61, 9.496, 10.014], [4.935, 7.755, 5.801], [0.576, 4.932, 6.9], [10.242, 9.147, 5.772], [1.171, 7.847, 10.06], [8.193, 10.249, 9.903], [5.772, 2.683, 9.5], [5.98, 1.523, 8.405], [9.207, 7.038, 10.497], [2.877, 6.376, 13.712], [9.059, 4.291, 10.221], [8.194, 7.381, 13.073], [1.67, 0.915, 8.628], [10.326, 1.927, 6.142], [8.086, 10.448, 8.258], [2.098, 4.099, 10.209], [2.699, 7.016, 12.201], [5.022, 3.504, 20.188], [5.036, 2.073, 15.97], [1.496, 4.816, 24.453], [6.564, 1.044, 15.346], [8.501, 6.261, 22.923], [7.476, 4.965, 15.73], [8.941, 3.709, 20.408], [10.29, 2.08, 20.036], [6.147, 0.124, 17.404], [1.616, 1.063, 20.822], [6.744, 2.425, 22.447], [10.003, 5.453, 20.33], [1.49, 2.373, 24.391], [3.044, 2.318, 18.283], [3.245, 3.668, 24.03], [1.6, 8.858, 20.211], [6.746, 3.675, 24.034], [1.339, 6.161, 20.818], [4.999, 10.067, 24.45], [3.953, 0.86, 17.186], [10.243, 7.668, 22.432], [1.461, 7.166, 19.025], [6.46, 7.801, 18.192], [8.926, 0.845, 20.862], [1.529, 4.047, 18.032], [8.446, 3.86, 16.987], [6.749, 10.395, 22.637], [8.502, 10.073, 24.448], [6.782, 4.305, 20.433], [3.249, 5.139, 22.638], [0.508, 9.052, 15.024], [6.566, 7.666, 20.328], [10.246, 10.394, 22.626], [4.988, 8.688, 20.629], [3.244, 2.418, 22.442], [7.823, 9.325, 19.732], [4.999, 1.01, 22.928], [10.249, 8.922, 24.016], [1.497, 1.007, 22.915], [10.238, 2.422, 22.436], [5.094, 9.939, 14.978], [10.178, 4.742, 16.032], [8.192, 6.209, 20.808], [8.497, 2.38, 24.399], [4.999, 6.258, 22.926], [6.211, 7.428, 15.195], [3.25, 8.92, 24.02], [6.759, 7.673, 22.441], [3.253, 7.667, 22.437], [3.251, 10.391, 22.629], [4.993, 4.819, 24.458], [0.134, 5.523, 18.457], [3.645, 9.968, 18.527], [1.499, 7.625, 24.386], [4.479, 0.982, 20.76], [3.405, 9.78, 20.44], [10.067, 9.521, 20.29], [8.509, 7.629, 24.398], [6.748, 5.146, 22.644], [6.782, 1.368, 13.357], [8.497, 1.014, 22.921], [1.498, 6.253, 22.919], [3.318, 2.571, 20.346], [4.992, 2.376, 24.404], [7.606, 9.703, 14.706], [5.004, 7.626, 24.396], [8.498, 4.824, 24.455], [10.248, 5.14, 22.634], [8.041, 2.1, 16.195], [6.754, 8.923, 24.026], [10.244, 3.669, 24.026], [1.5, 10.067, 24.441], [10.425, 0.291, 18.895], [10.002, 7.673, 19.449], [5.06, 5.533, 16.889], [5.716, 8.446, 12.589], [0.926, 4.132, 15.0], [6.19, 8.837, 14.311], [2.159, 3.687, 16.106], [5.573, 5.981, 20.608], [9.025, 7.261, 15.586], [2.702, 5.656, 18.271], [8.55, 9.304, 17.148], [0.356, 2.742, 14.385], [7.207, 9.366, 18.078], [1.624, 8.106, 17.181], [1.395, 3.554, 20.029], [10.336, 0.798, 16.327], [7.18, 4.392, 18.469], [2.528, 10.497, 16.031], [2.884, 7.694, 14.734], [6.501, 5.378, 13.27], [10.205, 2.881, 18.043], [1.98, 8.848, 15.704]]}, "run_times": ["melt and quench of 2 cells with the learned potential PET-MAD, 64 runs (166 atoms): 2,913 to 5,235 s each on 4 vCPUs (AMD EPYC, Intel Xeon).", "r²SCAN relaxation, 128 runs (166 atoms): 122 to 1,188 s each on 16 vCPUs (AMD EPYC, Intel Xeon).", "HSE06 single point, 4 runs (166 atoms): 581 to 1,053 s each on 16 vCPUs (AMD EPYC)."]}